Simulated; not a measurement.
{"formula": "Ca2AlNbO6", "space_group": "P2_1/c", "property": "phonon spectrum", "method": {"name": "harmonic phonons by finite displacements in r²SCAN", "program": "The DFT code for the forces and phonopy 4.13 for the interpolation, with our own scripts for the force constants and sums", "known_error": "In our tests of r²SCAN on insulators without moments, the highest optical frequency at Γ, without any longitudinal shift, was typically 1.3% from the measured one (91 crystals) and the entropy at 298 K 1.2% (62), with nine in ten within about 6 and 4%, but one soft polar mode was 30% too low."}, "notes": ["The force constants are from frozen waves at 8 distinct wavevectors, on a superlattice that is at least 10 Å across.", "The LO–TO splitting is from Born charges and ε∞ found by perturbation theory with r²SCAN.", "The sums over the modes are given whether or not the crystal survives to each temperature, and leave out anharmonicity and thermal expansion.", "An instability between the calculated wavevectors could be missed, as could a weak one to a uniform strain.", "The Debye temperature is that of a Debye spectrum with the same mean frequency, and can lie far from the usual one, which rests on the sound waves.", "The dispersion's lines are in the reciprocal axes of the conventional cell, and run from Γ up to the wave that doubles the primitive cell. A point with * is interpolated, which is least sure for the lowest branches, and can make a real mode imaginary. At ζ = 0 the longitudinal modes have their shift for that direction.", "Wavevectors q are in the reciprocal axes of the conventional cell.", "The remaining notes are on the crystal's structure and ground state.", "In a wide-gap oxide of Ti, V, Nb, Ta, Mo or W, the gap in r²SCAN is typically 0 to 15% below the measured edge of absorption, by our tests."], "values": {"has_imaginary_modes": false, "highest_frequency_cm-1": 831, "optical_frequencies_at_gamma_cm-1": [125, 130, 146, 157, 162, 175, 178, 185, 187, 193, 204, 206, 209, 220, 221, 224, 249, 253, 284, 285, 286, 292, 297, 299, 312, 328, 332, 341, 346, 348, 353, 361, 367, 378, 393, 439, 441, 447, 472, 477, 483, 490, 494, 507, 526, 554, 558, 564, 612, 618, 627, 630, 635, 648, 763, 798, 831], "frequencies_at_zone_boundary_cm-1": {"q = (0, 0, 1/2)": [97, 97, 101, 101, 157, 157, 169, 169, 172, 172, 178, 178, 191, 191, 215, 215, 227, 227, 240, 240, 246, 246, 292, 292, 308, 308, 319, 319, 330, 330, 343, 343, 353, 353, 374, 374, 419, 419, 422, 422, 478, 478, 486, 486, 493, 493, 516, 516, 558, 558, 607, 607, 615, 615, 633, 633, 783, 783, 822, 822], "q = (1/2, 0, 0)": [97, 110, 115, 136, 142, 150, 156, 158, 162, 178, 179, 194, 202, 205, 219, 219, 233, 238, 243, 251, 259, 264, 272, 276, 287, 313, 319, 331, 342, 348, 355, 357, 387, 388, 404, 405, 411, 414, 418, 422, 439, 443, 449, 467, 491, 505, 517, 522, 531, 536, 572, 572, 630, 640, 641, 652, 796, 798, 824, 826], "q = (1/2, 1/2, 1/2)": [101, 101, 122, 122, 139, 139, 162, 162, 173, 173, 190, 190, 199, 199, 206, 206, 217, 217, 274, 274, 281, 281, 292, 292, 314, 314, 322, 322, 340, 340, 343, 343, 362, 362, 381, 381, 389, 389, 391, 391, 486, 486, 497, 497, 508, 508, 520, 520, 565, 565, 621, 621, 627, 627, 646, 646, 757, 757, 802, 802], "q = (0, 1/2, 1/2)": [107, 107, 121, 121, 141, 141, 146, 146, 168, 168, 204, 204, 209, 209, 233, 233, 236, 236, 264, 264, 267, 267, 285, 285, 313, 313, 318, 318, 338, 338, 353, 353, 388, 388, 398, 398, 408, 408, 425, 425, 450, 450, 460, 460, 491, 491, 523, 523, 530, 530, 564, 564, 641, 641, 647, 647, 797, 797, 824, 824], "q = (1/2, 0, 1/2)": [114, 114, 124, 124, 146, 146, 157, 157, 175, 175, 189, 189, 205, 205, 215, 215, 233, 233, 242, 242, 256, 256, 273, 273, 306, 306, 322, 322, 335, 335, 353, 353, 366, 366, 407, 407, 417, 417, 432, 432, 440, 440, 459, 459, 510, 510, 526, 526, 534, 534, 598, 598, 631, 631, 640, 640, 788, 788, 818, 818], "q = (0, 1/2, 0)": [119, 119, 129, 129, 140, 140, 156, 156, 171, 171, 190, 190, 205, 205, 230, 230, 237, 237, 251, 251, 254, 254, 296, 296, 309, 309, 324, 324, 336, 336, 351, 351, 369, 369, 390, 390, 412, 412, 439, 439, 450, 450, 460, 460, 515, 515, 518, 518, 531, 531, 596, 596, 631, 631, 644, 644, 787, 787, 817, 817], "q = (1/2, 1/2, 0)": [123, 123, 136, 136, 142, 142, 152, 152, 159, 159, 183, 183, 221, 221, 224, 224, 245, 245, 255, 255, 256, 256, 273, 273, 318, 318, 326, 326, 343, 343, 348, 348, 370, 370, 384, 384, 410, 410, 437, 437, 440, 440, 470, 470, 517, 517, 524, 524, 544, 544, 624, 624, 629, 629, 635, 635, 779, 779, 802, 802]}, "dispersion_cm-1": {"(ζ, 0, 0)": {"ζ = 0": [0, 0, 0, 125, 131, 146, 157, 162, 175, 179, 185, 187, 193, 206, 209, 213, 220, 221, 234, 249, 253, 284, 286, 290, 292, 297, 309, 328, 328, 337, 346, 348, 353, 361, 367, 378, 387, 419, 439, 442, 472, 477, 483, 489, 494, 507, 526, 553, 554, 558, 564, 612, 618, 627, 630, 648, 763, 794, 799, 831], "ζ = 1/4*": [87, 93, 115, 124, 143, 152, 160, 163, 181, 186, 189, 190, 196, 200, 203, 204, 216, 223, 238, 243, 254, 266, 278, 283, 306, 306, 318, 325, 330, 334, 345, 362, 365, 379, 388, 394, 405, 408, 426, 427, 456, 458, 467, 486, 497, 511, 525, 536, 537, 550, 566, 608, 623, 627, 632, 641, 787, 794, 807, 831], "ζ = 1/2": [97, 110, 115, 136, 142, 150, 156, 158, 162, 178, 179, 194, 202, 205, 219, 219, 233, 238, 243, 251, 259, 264, 272, 276, 287, 313, 319, 331, 342, 348, 355, 357, 387, 388, 404, 405, 411, 414, 418, 422, 439, 443, 449, 467, 491, 505, 517, 522, 531, 536, 572, 572, 630, 640, 641, 652, 796, 798, 824, 826]}, "(0, ζ, 0)": {"ζ = 0": [0, 0, 0, 125, 130, 146, 158, 162, 175, 178, 185, 187, 199, 204, 206, 210, 221, 224, 240, 249, 253, 284, 285, 289, 292, 299, 312, 319, 332, 337, 341, 348, 353, 358, 367, 378, 393, 419, 441, 447, 472, 477, 483, 490, 494, 507, 525, 539, 554, 558, 564, 612, 626, 630, 635, 648, 763, 787, 799, 831], "ζ = 1/4*": [70, 79, 115, 122, 132, 150, 160, 166, 167, 179, 187, 192, 202, 203, 212, 218, 219, 229, 242, 248, 256, 278, 284, 292, 300, 306, 318, 328, 336, 337, 345, 350, 354, 363, 380, 385, 406, 417, 430, 441, 454, 465, 477, 484, 495, 515, 524, 529, 540, 547, 575, 608, 629, 635, 641, 642, 777, 787, 800, 830], "ζ = 1/2": [119, 119, 129, 129, 140, 140, 156, 156, 171, 171, 190, 190, 205, 205, 230, 230, 237, 237, 251, 251, 254, 254, 296, 296, 309, 309, 324, 324, 336, 336, 351, 351, 369, 369, 390, 390, 412, 412, 439, 439, 450, 450, 460, 460, 515, 515, 518, 518, 531, 531, 596, 596, 631, 631, 644, 644, 787, 787, 817, 817]}, "(0, 0, ζ)": {"ζ = 0": [0, 0, 0, 125, 130, 146, 157, 162, 175, 185, 187, 189, 193, 206, 209, 219, 220, 221, 226, 249, 253, 284, 286, 292, 292, 297, 300, 328, 330, 340, 346, 348, 353, 361, 367, 378, 393, 414, 439, 442, 472, 477, 483, 486, 494, 507, 526, 543, 554, 558, 564, 612, 618, 627, 634, 648, 763, 797, 799, 831], "ζ = 1/4*": [54, 57, 92, 120, 124, 150, 157, 162, 176, 183, 184, 190, 195, 201, 212, 217, 220, 230, 231, 244, 246, 273, 287, 292, 295, 302, 302, 328, 328, 339, 342, 342, 349, 360, 372, 395, 397, 408, 434, 435, 474, 481, 483, 486, 491, 503, 521, 526, 555, 562, 580, 613, 617, 625, 633, 639, 770, 793, 807, 830], "ζ = 1/2": [97, 97, 101, 101, 157, 157, 169, 169, 172, 172, 178, 178, 191, 191, 215, 215, 227, 227, 240, 240, 246, 246, 292, 292, 308, 308, 319, 319, 330, 330, 343, 343, 353, 353, 374, 374, 419, 419, 422, 422, 478, 478, 486, 486, 493, 493, 516, 516, 558, 558, 607, 607, 615, 615, 633, 633, 783, 783, 822, 822]}}, "density_of_states": {"bin_width_cm-1": 50, "percent_of_modes": [0, 1, 8, 11, 12, 8, 10, 9, 7, 6, 8, 3, 8, 0, 0, 3, 3]}, "mean_frequency_cm-1": 374, "mean_frequency_by_element_cm-1": {"Ca": 207, "Al": 404, "Nb": 269, "O": 442}, "debye_temperature_of_the_mean_frequency_K": 717, "widest_gap_cm-1": 105, "branch_groups": [{"branches": 56, "range_cm-1": [0, 652], "kinetic_energy_percent": {"O": 58, "Ca": 21, "Al": 11, "Nb": 11}}, {"branches": 4, "range_cm-1": [757, 831], "kinetic_energy_percent": {"O": 93}}], "zero_point_energy_meV_per_atom": 69.5, "vibrational_free_energy_meV_per_atom": {"50 K": 69, "100 K": 69, "200 K": 61, "298 K": 47, "600 K": -32, "1000 K": -192}, "vibrational_entropy_J_per_K_mol_atoms": {"50 K": 0.6, "100 K": 3.3, "200 K": 10.6, "298 K": 17.3, "600 K": 32.1, "1000 K": 44.3}, "isochoric_heat_capacity_J_per_K_mol_atoms": {"50 K": 1.7, "100 K": 6.7, "200 K": 14.6, "298 K": 18.8, "600 K": 23.0, "1000 K": 24.2}, "isochoric_specific_heat_at_298_K_J_per_g_K": 0.635, "mean_on_site_force_constant_N_per_m": {"Ca": 120, "Al": 284, "Nb": 523, "O": 216}, "rms_displacement_along_one_axis_at_298_K_Å": {"Ca": 0.081, "Al": 0.058, "Nb": 0.053, "O": 0.075}, "rms_displacement_along_one_axis_at_0_K_Å": {"Ca": 0.048, "Al": 0.042, "Nb": 0.03, "O": 0.055}, "rms_displacement_by_axis_at_298_K_Å": {"Ca": {"a": 0.08, "b": 0.083, "c": 0.08}, "Al": {"a": 0.059, "b": 0.058, "c": 0.057}, "Nb": {"a": 0.053, "b": 0.053, "c": 0.052}, "O": {"a": 0.074, "b": 0.076, "c": 0.074}}}, "structure": {"cell": {"a": 5.36, "b": 5.425, "c": 9.297, "beta": 125.07}, "sites": [["Ca", "4e", 0.2413, 0.0369, 0.749], ["Al", "2a", 0, 0, 0], ["Nb", "2d", 0.5, 0, 0.5], ["O", "4e", 0.1698, 0.2171, 0.4625], ["O", "4e", 0.2449, 0.7085, 0.462], ["O", "4e", 0.3172, 0.0164, 0.245]], "relaxed_in": "r²SCAN", "starting_structure": "a calculated one from the Open Quantum Materials Database"}, "ground_state": {"method": "r²SCAN", "program": "dft", "energy_above_hull_meV_per_atom": 0, "magnetic_order": "none"}, "notes_on_the_results": {"notes": ["The optical frequencies at Γ are without the shift of the longitudinal modes, which takes none above the highest.", "The zone's boundary is listed only where a wave doubles the cell. The softest mode there has 39% of its kinetic energy on Nb, 29% on Ca and 25% on O, and moves the atoms mostly along a."]}, "run_times": {"this_property": ["r²SCAN single point, 37 runs (20 atoms, 64 k-points): 23 to 36 s each on 4 vCPUs (AMD EPYC), summing to 18 min.", "r²SCAN single point, 108 runs (40 atoms, 32 k-points): 13 to 26 s each on 16 vCPUs (AMD EPYC), summing to 31 min.", "r²SCAN DFPT permittivity and Born charges with their ground state (20 atoms, 36 k-points, further k-points of its own for the field's response): 19 s on 16 vCPUs (AMD EPYC).", "phonopy, phonon spectrum and thermal properties from given force constants (20 atoms): 17 s on 4 vCPUs (Intel Xeon).", "phonopy, phonon density of states from given force constants (20 atoms): 5 s on 4 vCPUs (Intel Xeon).", "phonopy, phonon dispersion from given force constants (20 atoms): 2 s on 4 vCPUs (Intel Xeon).", "Together these used 9.4 vCPU-hours."]}}